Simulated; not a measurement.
{"formula": "Pr2Ta2O7Cl2", "space_group": "C2/m", "property": "surface energy and band edges", "of": {"face": "(1 0 0)", "termination": "Cl (out of OCl), with Pr at 1.87 Å, O (out of OCl) at 2.12 Å and O at 3.44 Å beneath it as cut"}, "method": {"name": "r²SCAN on a slab, with HSE06 for the band edges that are marked so", "program": "our DFT code", "known_error": "In our tests on ten faces, ionisation energies were on average 0.4 eV off in HSE06 and 0.8 in r²SCAN, and up to 1.1 and 1.7 too low (MgO), and seven faces' affinities 0.3 and 0.4 eV off on average, and up to 0.9 and 1.2; the surface energy is untested."}, "notes": ["The cut isn't flat, but goes round some atoms.", "The cut breaks 7.3 Pr–Cl (2.88 Å) and 7.3 Pr–O (2.44 Å) bonds per nm², for the two new faces together.", "The band edges leave out the 4f levels of Pr, which may really lie in the gap and set the ionisation energy or the affinity.", "The slab is bare and stoichiometric. A learned potential (PET-OMat) chose its cut and starting positions, from which r²SCAN relaxed it, with its middle held. A reconstruction may have been missed.", "The values leave out spin–orbit coupling.", "The remaining notes are on the crystal's structure and ground state.", "Pr is calculated as trivalent, with its 4f electrons held in the core, so their moment and levels are left out. Its PAW file is pslibrary's, regenerated with an added f projector that was set by agreement with VASP.", "Pr's filled 4f level can really lie above the anions' bands, and narrow the gap greatly.", "The gap in r²SCAN is usually too narrow, unless a real 4f level lies inside it.", "The ground state's values with spin–orbit coupling are our DFT code's without it, plus the changes that VASP finds in r²SCAN, since our DFT code can't add it with our PAW files that hold 4f electrons in the core."], "values": {"surface_energy_J_per_m2": 0.73, "ionisation_energy_eV": 8.07, "electron_affinity_eV": 4.43, "ionisation_energy_hse06_eV": 8.83, "electron_affinity_hse06_eV": 4.16, "gap_at_face_eV": 3.64, "tensile_surface_stress_averaged_over_directions_N_per_m": 1.0, "outer_atoms_move_out_from_slab_middle_A": {"Cl": -0.14}}, "structure": {"cell": {"a": 15.475, "b": 3.936, "c": 6.938, "beta": 113.48}, "sites": [["Pr", "4i", 0.3093, 0, 0.3353], ["Ta", "4i", 0.0342, 0, 0.2967], ["O", "2a", 0, 0, 0], ["O", "4i", 0.0802, 0, 0.6518], ["O", "4i", 0.1729, 0, 0.4278], ["O", "4i", 0.4565, 0, 0.6665], ["Cl", "4i", 0.3224, 0, 0.9326]], "relaxed_in": "r²SCAN", "starting_structure": "a calculated one from the Materials Project", "slab": {"atoms": 39, "thickness_A": 21.3, "surface_cell": {"a": 3.94, "b": 6.94, "gamma": 90.0}}}, "ground_state": {"method": "r²SCAN", "program": "our DFT code", "energy_above_hull_meV_per_atom": 0, "magnetic_order_without_4f_moments": "none"}, "run_times": {"this_property": ["The learned potential PET-OMat, first guess at the structure, which DFT may not use (13 atoms): 6 s on 4 vCPUs (Intel Xeon).", "The learned potential PET-OMat, screening and relaxations of candidate slabs, 3 runs (at most 128 atoms): from 49 s (1 face) to 7.9 min (14 faces) on 16 vCPUs, summing to 9.9 min.", "Our DFT code, r²SCAN relaxation in a fixed cell, 6 runs (cell with vacuum): from 23 s (39 atoms, 15 k-points, 4 steps) to 84 s (117 atoms, 6 k-points, 9 steps) on 16 vCPUs (Intel Xeon), summing to 5.9 min.", "Our DFT code, r²SCAN single point, 6 runs: from 12 s (13 atoms, 84 k-points) to 46 s (26 atoms, 18 k-points, cell with vacuum) on 4 vCPUs (Intel Xeon), summing to 2.7 min.", "Our DFT code, r²SCAN single point, 6 runs (cell with vacuum): from 17 s (78 atoms, 2 k-points) to 67 s (65 atoms, 12 k-points) on 16 vCPUs (Intel Xeon), summing to 3.8 min.", "Our DFT code, r²SCAN single point with band energies, 3 runs (cell with vacuum): from 42 s (39 atoms, 18 k-points, bands at 26 k-points) to 1.9 min (117 atoms, 6 k-points, bands at 17 k-points) on 16 vCPUs (Intel Xeon), summing to 3.9 min.", "Our DFT code, r²SCAN single point with band energies, 2 runs (13 atoms, 36 k-points, bands at 1 k-point): 8 to 9 s each on 4 vCPUs (Intel Xeon).", "Our DFT code, HSE06 single point with band energies (13 atoms, 36 k-points, bands at 2 k-points): 63 s on 16 vCPUs (Intel Xeon).", "Our DFT code, HSE06 single point, 3 runs (cell with vacuum): from 3.8 min (26 atoms, 8 k-points) to 42 min (78 atoms, 2 k-points) on 16 vCPUs (Intel Xeon), summing to 54 min.", "Together these used 21 vCPU-hours.", "These runs were for 3 cuts of its faces together."]}}